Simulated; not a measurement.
{"formula": "ZrMo2", "space_group": "Fd-3m", "property": "the elastic constants, and the bulk, shear and Young's moduli", "method": {"name": "small strains, starting from the crystal as relaxed in LAK", "program": "VASP 6.6.1", "run_in": "LAK", "as_run": ["VASP strained the relaxed crystal, in LAK."], "in_general": "The cell is strained slightly along each independent direction, its atoms are relaxed, and the elastic constants are read from the stresses, in the ground state's own method and magnetic order. The moduli are Hill's means for a dense polycrystal at 0 K. They say how a perfect crystal gives at first, and nothing of when it yields or breaks. Our DFT code, VASP or ABINIT gives the forces and stresses, and our own scripts fit the constants to them. Outside our DFT code they also relax the atoms, and they correct VASP's stress for its cutoff."}, "notes": ["VASP strained the relaxed crystal, in LAK."], "values": {"bulk_modulus_in_GPa": 182, "shear_modulus_in_GPa": 61, "Young's_modulus_in_GPa": 164}, "structure": {"origin_choice": 2, "cell": {"a": 7.695}, "sites": [["Zr", "8a", 0.125, 0.125, 0.125], ["Mo", "16d", 0.5, 0.5, 0.5]], "relaxed_in": "LAK", "starting_structure": "a measured one from the Crystallography Open Database"}, "notes_on_the_results": {"notes": ["Elastic constants in GPa (atoms relaxed under strains of about 2%): C₁₁ = 251, C₁₂ = 147, C₄₄ = 67.2.", "A polycrystal, by Hill's mean: bulk modulus 182 GPa, shear modulus 60.8 GPa, Young's modulus 164 GPa, Poisson's ratio 0.35."]}, "run_times": {"this_calculation": ["The learned potential PET-OMat, finite-difference Hessian to precondition DFT's relaxation, 2 runs (6 atoms): 9 s each on 4 vCPUs (AMD EPYC).", "VASP, LAK relaxation in a fixed cell for the elastic constants, 2 runs (6 atoms, 13×13×13 k-mesh): 7.2 min (3 steps) and 12 min (4 steps) on 32 vCPUs (Intel Xeon).", "Together these used 10 vCPU-hours."]}}